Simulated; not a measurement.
{"formula": "Tl2ThSnS4", "space_group": "P2/m", "property": "spin–orbit splittings at the band edges", "method": {"name": "r²SCAN with spin–orbit coupling", "program": "dft", "known_error": "In our tests on 11 semiconductors with no atom heavier than tellurium, r²SCAN's split-off energies were typically 5% under the measured ones (in Carrier and Wei, arXiv:cond-mat/0403409), while its gaps are usually too narrow, and its spin splittings have had only one test against measurement (Sakano et al., arXiv:1205.3005)."}, "notes": ["The bands, and so the gap, were made self-consistent with spin–orbit coupling, with no atom moved.", "The crystal has an inversion, which with time reversal keeps every level twofold, so no band's spins are split.", "Coordinates of k are in the reciprocal axes of the conventional cell.", "The remaining notes are on the crystal's structure and ground state.", "Without spin–orbit coupling, a narrow gap in r²SCAN+rVV10 of a compound of Sb, Te, Hg or Tl can be too wide as well as too narrow.", "With spin–orbit coupling a gap in r²SCAN+rVV10 is usually too narrow, so it needn't be nearer the real one than the gap without."], "structure": {"cell": {"a": 7.252, "b": 4.173, "c": 7.674, "beta": 107.82}, "sites": [["Tl", "1a", 0, 0, 0], ["Tl", "1e", 0.5, 0.5, 0], ["Th", "1f", 0, 0.5, 0.5], ["Sn", "1g", 0.5, 0, 0.5], ["S", "2m", 0.2261, 0, 0.7052], ["S", "2n", 0.2507, 0.5, 0.2934]], "relaxed_in": "r²SCAN+rVV10", "starting_structure": "a calculated one from the Alexandria database"}, "values": {"r²SCAN_gap_without_the_coupling_eV": 1.07, "r²SCAN_gap_with_the_coupling_eV": 0.93, "valence_top_at": "zone-boundary point k = (0.5, 0, −0.5)", "conduction_bottom_at": "zone-boundary point k = (0.5, 0.5, −0.5)", "valence_spin_splitting_meV": 0, "valence_spin_splitting_coefficient_α_eV_Å": 0, "conduction_spin_splitting_meV": 0, "conduction_spin_splitting_coefficient_α_eV_Å": 0}, "ground_state": {"method": "r²SCAN+rVV10", "program": "dft", "energy_above_hull_meV_per_atom": 49, "magnetic_order": "none"}, "notes_on_the_results": {"notes": ["Without the coupling, neither edge is a threefold level that lies clear of the other bands, so no split-off energy is given."]}, "run_times": {"this_property": ["r²SCAN single point, 2 runs (8 atoms): 6 s (48 k-points) and 10 s (168 k-points) on 4 vCPUs (AMD EPYC).", "r²SCAN single point with band energies, 2 runs (8 atoms, 48 k-points): 7 s (bands at 26 k-points) and 12 s (bands at 112 k-points) on 4 vCPUs (AMD EPYC).", "r²SCAN+SOC single point with band energies (8 atoms, 48 k-points, with a search for the band edges over many further k-points): 7 s on 16 vCPUs (AMD EPYC).", "Together these used 4.2 vCPU-minutes."]}}